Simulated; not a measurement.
{"formula": "GdRu3B2", "space_group": "P6/mmm", "property": "Mössbauer parameters", "of": {"nucleus": "99Ru"}, "method": {"name": "r²SCAN", "program": "dft", "known_error": "In our tests its isomer shifts missed 11 measured ones by 0.06 mm/s on average, of a range of 1.9."}, "notes": ["The parameters are for atoms at rest. Velocities are for the γ ray of 89.4 keV. The coupling is eQVzz, for the excited level's tabulated quadrupole moment Q of +231 mb (Stone, IAEA, INDC(NDS)-0833, 2021).", "The hyperfine field rests on the calculated magnetic order, leaves out its orbital and dipolar parts, which can be as large, and isn't given as a value. In our tests on two oxides, with parallel spins, it was 0.9 and 2.9 times the measured one.", "The isomer shift is against Ru metal, from the density at the nucleus by a straight line that is fitted to the measured shifts of 11 sites. Four of those are complex ions, which we calculated in salts of our own choice. We haven't compared this nucleus's calculated couplings with measured ones.", "Spin–orbit coupling is left out, which can move the gradients at and beside Gd. In our tests it moved some heavy elements' by next to nothing, and Bi's in Bi₂Se₃ by over half.", "The gradients are those of the magnetic state, whose order, uneven filling of the orbitals or slight distortion can give a site a gradient or an asymmetry that the structure's symmetry forbids.", "Where the asymmetry is near 1, the signs and Vzz's axis say little.", "The remaining notes are on the crystal's structure and ground state.", "r²SCAN can choose the wrong magnetic order in a metal."], "structure": {"cell": {"a": 5.495, "c": 3.019}, "sites": [["Gd", "1a", 0, 0, 0], ["Ru", "3g", 0.5, 0, 0.5], ["B", "2c", "1/3", "2/3", 0]], "relaxed_in": "r²SCAN", "starting_structure": "a measured one from the Crystallography Open Database"}, "values": {"sites": {"Ru": {"isomer_shift_mm_per_s": -0.17, "quadrupole_coupling_mm_per_s": 0.49, "Vzz_1e21_V_per_m2": 6.38, "asymmetry": 0.97, "contact_hyperfine_field_T": null}}}, "ground_state": {"method": "r²SCAN", "program": "dft", "energy_above_hull_meV_per_atom": 6, "magnetic_order": "ferromagnetic"}, "notes_on_the_results": {"notes": ["At Ru the asymmetry is so near 1 that the quadrupole coupling and Vzz have no sign.", "At Ru the calculation gives a contact hyperfine field of +2.2 T, counted as positive along the crystal's net spin moment.", "By Löwdin's projections, Ru's d orbitals hold 7.23 electrons, and dxy + dx²−y² − (dxz + dyz)/2 − dz² is −0.34, with z along the axis of Vzz. These counts move charge from anions to cations, so they compare only between sites with like neighbours, and to about 0.03 electron. A positive imbalance makes Vzz more positive, but uneven p orbitals, which aren't counted, often outweigh it."]}, "run_times": {"this_property": ["r²SCAN single point with electric field gradients, 2 runs (6 atoms, spin-polarised): 30 s (3,024 k-points) and 71 s (6,075 k-points) on 16 vCPUs (AMD EPYC).", "r²SCAN single point (6 atoms, 1,296 k-points, spin-polarised): 68 s on 4 vCPUs (AMD EPYC).", "Together these used 31 vCPU-minutes."]}}